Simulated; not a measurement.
{"material": "amorphous SiO₂/largely crystalline HfO₂ with an oxide layer of 75% Ta and 25% Pr", "family": "dipole layers between amorphous silica and largely crystalline hafnia", "design": {"dopant": "Pr", "codopant": "Ta", "share": 75}, "added_cations_1e14_per_cm2": {"Pr": 1.81, "Ta": 5.44}, "method": "Learned potentials made this structure. NEP89 quenched the two films, and PET-MAD relaxed them, and then, with every mass set to 25 u, melted the middle of the stack at 5000 K, held it at 3200 K for 4.5 ps, cooled it to 1400 K in 9 ps and then to 100 K, and relaxed it. r²SCAN in our DFT code at 500 eV (PAW, Γ point, dipole correction) then relaxed it for up to 12 steps, towards 0.12 eV/Å. Atoms tagged 0 stayed where the potentials put them, and those tagged 2 moved as one body. The undoped stacks' and crystalline oxides' values were calculated beforehand in our DFT code, with the same PAW files. A threshold shift is the vacuum step of a blank, which is the same stack with a layer of HfO₂, less this stack's. The learned potential is poor for open 4f shells, so it melted La in place of Pr, and only the DFT relaxation tells the two apart. There Pr is trivalent, with its 4f electrons held in the core, so their levels are left out of the gap.", "check_against_measurements": "This method missed its check: for six elements, differences between mean shifts were 0.32 V off, where 0.25 was allowed and predicting no change gives 0.44. That supports a large change's direction, and not its size. The other quantities are unchecked. No measured shift was compared for Pr.", "limits": "There is no silicon channel, gate metal or fixed charge, and the layer was put at the interface by hand. The potentials have no explicit long-range electrostatics. PET-MAD's energies favour large dipoles more than r²SCAN's do, so it probably exaggerates differences between layers. The slab's free faces can set its gap. The melt's height is fixed by an assumed volume for each oxide, which the added thickness mostly repeats.", "note": "This is one small glass. Its step scatters from glass to glass by 0.6 to 1.2 V, depending on the layer, so only the mean of many is a prediction. A state's shares are as our DFT code divides it among the atoms, and another division would give other shares.", "caution": "Some of these results are doubtful; see the notes after them.", "zero_of_the_shifts": "The blank only adds HfO₂ to HfO₂, which should shift nothing, yet its vacuum step lies 0.26 ± 0.05 V from that of the stack with no layer, for an unknown cause. So the zero of these shifts is unsure by about that much, and those from the blank were mostly more negative than the measured ones. This layer's mean shift is negative from the blank and positive from the stack with no layer, so the calculation doesn't show which way it moves a threshold.", "threshold_shift_of_all_cells_V": {"mean": -0.26, "standard_error": 0.074, "cells": 127, "mean_from_the_stack_with_no_layer": 0.009}, "left_out_of_the_mean_because": "the gap was under 0.2 eV", "r2SCAN": {"vacuum_step_hafnia_less_silica_eV": -3.15, "slab_gap_eV": 0.035, "highest_filled_state_shares": {"Si": 0.04, "O": 0.96, "Hf": 0.0, "Ta": 0.0, "Pr": 0.0}, "lowest_empty_state_shares": {"Si": 0.01, "O": 0.38, "Hf": 0.09, "Ta": 0.48, "Pr": 0.05}, "threshold_shift_V": 1.642, "largest_force_left_eV_per_angstrom": 0.058, "dopants": {"Pr": {"effective_coordination_number": 4.63, "oxygen_bond_angstrom": 2.372, "share_of_its_oxygens_on_Si": 0.4, "share_of_its_oxygens_on_Hf": 0.3}, "Ta": {"effective_coordination_number": 4.76, "oxygen_bond_angstrom": 1.929, "share_of_its_oxygens_on_Si": 0.34, "share_of_its_oxygens_on_Hf": 0.55}}, "Si_O_Si_bridges": 41, "oxygens_on_one_Si": 14, "O_O_bonds": 0}, "structure_from_the_learned_potentials": {"cell_angstrom": [10.5, 10.5, 30.0], "elements": "Si O O O O O O Si O Si O O Si O Si Si O O O O O O O Si O Si Si Si O Si O O Si O Si O O O Si Si O O O O O O Si Si O O O O O O Si Si O O O O O Si Si O O O O Si O Si O Si O Hf Hf O Hf Hf Hf O O Hf Hf O O Hf Hf O Hf O O O O O O O Hf O Hf Hf O O O Hf O O O O O O Hf O O Hf O O O Hf O O O Hf O O O Hf O Hf O O O O O O O Hf Hf O Hf Hf O O O O O O O O O O Ta O O O O Pr Ta O O O O Ta Ta Ta O O O O Ta Pr", "tags": "00010101010100010110011010101001110000010110100111100011001011001011111012222121222122121121212221111221221122111111122222211221112121211221211111111111111111111111111111", "positions_angstrom": [[4.192, 7.309, 6.386], [10.113, 2.678, 7.062], [5.676, 0.878, 5.264], [0.312, 5.886, 15.463], [7.445, 2.252, 6.769], [6.083, 9.189, 12.546], [2.158, 2.069, 6.54], [7.307, 8.192, 13.007], [2.629, 6.923, 6.158], [0.109, 2.655, 12.506], [1.363, 6.406, 8.486], [2.181, 7.287, 10.791], [7.486, 5.762, 8.72], [6.693, 7.176, 8.607], [5.198, 10.013, 6.083], [8.318, 0.362, 9.891], [8.448, 8.192, 6.519], [7.814, 5.234, 10.251], [0.891, 9.26, 12.133], [10.499, 6.681, 6.118], [5.989, 3.708, 5.396], [3.119, 4.188, 10.802], [3.499, 9.029, 12.254], [3.377, 1.341, 7.336], [4.71, 1.982, 17.362], [1.363, 6.176, 6.858], [4.495, 5.544, 13.952], [5.959, 2.256, 6.146], [4.664, 0.564, 11.16], [1.162, 3.162, 7.222], [6.44, 9.789, 7.104], [7.521, 4.251, 13.611], [0.902, 6.622, 10.008], [9.548, 10.384, 10.824], [8.837, 1.728, 7.366], [5.156, 6.067, 6.026], [8.263, 9.516, 8.922], [6.666, 4.734, 7.766], [5.213, 7.354, 9.224], [6.967, 4.046, 15.122], [4.788, 8.552, 5.479], [5.727, 1.995, 12.973], [4.934, 5.884, 9.945], [4.737, 2.256, 7.246], [5.542, 3.224, 10.68], [1.644, 3.34, 8.777], [6.424, 5.077, 6.172], [5.796, 1.745, 11.391], [7.108, 0.922, 10.819], [0.067, 1.287, 13.35], [0.772, 3.739, 13.539], [8.926, 6.031, 8.036], [8.643, 1.626, 8.974], [3.774, 10.405, 6.752], [4.664, 4.602, 10.924], [9.926, 8.958, 11.444], [4.245, 7.67, 7.983], [7.83, 5.786, 5.671], [5.132, 8.588, 10.224], [1.404, 4.589, 6.535], [1.764, 7.365, 13.444], [2.149, 8.193, 12.117], [8.938, 6.659, 6.526], [8.978, 0.225, 6.754], [9.24, 3.334, 11.937], [2.813, 1.052, 8.833], [10.176, 7.661, 10.446], [1.65, 3.755, 10.304], [1.111, 2.558, 11.236], [4.856, 9.507, 11.493], [7.273, 6.697, 12.474], [8.029, 9.513, 7.312], [8.159, 2.284, 17.533], [9.596, 1.481, 24.31], [4.348, 9.315, 23.209], [0.849, 7.876, 24.733], [6.097, 1.48, 24.31], [8.024, 8.93, 16.34], [9.596, 6.731, 24.309], [4.441, 9.4, 21.014], [2.598, 8.198, 22.916], [7.846, 9.318, 23.212], [2.597, 6.727, 24.306], [4.304, 4.175, 21.058], [0.844, 5.435, 24.675], [0.847, 4.064, 23.207], [9.766, 5.702, 20.67], [7.842, 5.437, 24.682], [2.761, 0.103, 20.487], [0.851, 9.851, 21.063], [7.848, 2.63, 24.736], [7.902, 1.663, 20.99], [6.097, 2.95, 22.921], [0.768, 4.302, 21.064], [7.848, 7.879, 24.736], [4.346, 7.876, 24.735], [7.846, 4.067, 23.21], [9.492, 7.562, 20.074], [4.67, 8.289, 19.102], [5.908, 5.637, 20.528], [6.095, 4.213, 19.157], [2.597, 2.948, 22.915], [4.345, 2.626, 24.734], [6.176, 0.318, 20.617], [7.842, 0.188, 24.685], [9.585, 0.228, 22.725], [6.332, 7.298, 19.603], [4.011, 6.545, 20.087], [0.849, 2.626, 24.734], [2.592, 0.223, 22.724], [4.446, 2.8, 19.348], [7.818, 9.605, 21.037], [0.578, 7.007, 17.884], [2.55, 5.216, 20.536], [7.849, 10.332, 17.776], [0.391, 3.841, 17.292], [2.726, 3.023, 15.906], [0.848, 9.314, 23.208], [9.596, 8.202, 22.921], [6.092, 0.227, 22.724], [0.844, 0.185, 24.677], [4.347, 4.065, 23.208], [2.594, 5.473, 22.723], [5.513, 10.092, 18.778], [2.538, 1.57, 19.081], [6.097, 6.728, 24.309], [6.091, 5.476, 22.723], [9.699, 0.872, 17.589], [4.408, 1.445, 20.817], [9.819, 1.823, 19.399], [4.347, 0.185, 24.68], [0.99, 1.158, 16.749], [6.098, 8.201, 22.921], [8.529, 7.278, 17.068], [9.585, 5.477, 22.724], [8.011, 3.11, 19.532], [9.437, 0.238, 20.672], [9.597, 2.952, 22.921], [2.597, 1.478, 24.307], [9.58, 5.56, 17.076], [4.347, 5.434, 24.679], [1.246, 6.762, 20.548], [7.876, 4.599, 21.073], [9.163, 4.82, 18.953], [4.697, 8.125, 16.973], [6.095, 10.305, 15.908], [2.552, 8.976, 19.197], [4.92, 5.152, 12.441], [9.612, 9.95, 15.851], [9.904, 5.887, 12.782], [8.367, 5.054, 12.117], [7.027, 8.296, 14.648], [4.634, 7.137, 14.304], [6.61, 2.489, 15.604], [8.009, 4.737, 16.116], [4.438, 1.953, 14.766], [4.928, 8.76, 15.285], [2.949, 5.13, 14.137], [5.403, 4.638, 14.994], [0.705, 5.103, 10.562], [3.554, 9.955, 14.928], [6.473, 1.244, 17.267], [0.647, 8.151, 19.281], [1.06, 5.568, 13.875], [2.86, 4.08, 18.787], [8.814, 8.739, 12.64], [10.178, 9.828, 18.811], [6.371, 1.826, 19.174], [1.867, 2.807, 17.473], [0.983, 10.304, 14.592]]}, "structure_after_r2SCAN": {"cell_angstrom": [10.5, 10.5, 30.0], "elements": "Si O O O O O O Si O Si O O Si O Si Si O O O O O O O Si O Si Si Si O Si O O Si O Si O O O Si Si O O O O O O Si Si O O O O O O Si Si O O O O O Si Si O O O O Si O Si O Si O Hf Hf O Hf Hf Hf O O Hf Hf O O Hf Hf O Hf O O O O O O O Hf O Hf Hf O O O Hf O O O O O O Hf O O Hf O O O Hf O O O Hf O O O Hf O Hf O O O O O O O Hf Hf O Hf Hf O O O O O O O O O O Ta O O O O Pr Ta O O O O Ta Ta Ta O O O O Ta Pr", "tags": "00010101010100010110011010101001110000010110100111100011001011001011111012222121222122121121212221111221221122111111122222211221112121211221211111111111111111111111111111", "positions_angstrom": [[4.192, 7.309, 6.386], [10.113, 2.678, 7.062], [5.676, 0.878, 5.264], [0.4, 5.811, 15.426], [7.445, 2.252, 6.769], [6.051, 9.137, 12.62], [2.158, 2.069, 6.54], [7.34, 8.15, 12.96], [2.629, 6.923, 6.158], [0.154, 2.605, 12.504], [1.363, 6.406, 8.486], [2.187, 7.216, 10.822], [7.486, 5.762, 8.72], [6.693, 7.176, 8.607], [5.198, 10.013, 6.083], [8.325, 0.36, 9.877], [8.448, 8.192, 6.519], [7.83, 5.21, 10.235], [0.898, 9.24, 12.108], [10.499, 6.681, 6.118], [5.989, 3.708, 5.396], [3.117, 4.19, 10.827], [3.493, 9.005, 12.253], [3.377, 1.341, 7.336], [4.897, 1.892, 17.327], [1.363, 6.176, 6.858], [4.571, 5.484, 13.914], [5.959, 2.256, 6.146], [4.667, 0.55, 11.234], [1.162, 3.162, 7.222], [6.44, 9.789, 7.104], [7.62, 4.269, 13.612], [0.907, 6.582, 10.003], [9.57, 10.398, 10.804], [8.837, 1.728, 7.366], [5.156, 6.067, 6.026], [8.263, 9.516, 8.922], [6.666, 4.734, 7.766], [5.213, 7.354, 9.224], [7.047, 4.039, 15.095], [4.788, 8.552, 5.479], [5.811, 2.053, 12.93], [4.928, 5.884, 9.94], [4.737, 2.256, 7.246], [5.533, 3.196, 10.619], [1.644, 3.34, 8.777], [6.424, 5.077, 6.172], [5.807, 1.741, 11.361], [7.1, 0.882, 10.805], [0.138, 1.261, 13.38], [0.813, 3.724, 13.509], [8.926, 6.031, 8.036], [8.643, 1.626, 8.974], [3.774, 10.405, 6.752], [4.673, 4.577, 10.889], [9.939, 8.959, 11.391], [4.245, 7.67, 7.983], [7.83, 5.786, 5.671], [5.17, 8.576, 10.25], [1.404, 4.589, 6.535], [1.78, 7.408, 13.485], [2.148, 8.164, 12.106], [8.938, 6.659, 6.526], [8.978, 0.225, 6.754], [9.281, 3.291, 11.941], [2.813, 1.052, 8.833], [10.194, 7.647, 10.422], [1.67, 3.714, 10.296], [1.151, 2.513, 11.238], [4.858, 9.49, 11.509], [7.302, 6.665, 12.424], [8.029, 9.513, 7.312], [8.406, 2.201, 17.433], [9.865, 1.38, 24.237], [4.617, 9.213, 23.136], [1.118, 7.774, 24.66], [6.366, 1.378, 24.237], [8.184, 8.843, 16.279], [9.865, 6.629, 24.236], [4.696, 9.276, 20.952], [2.867, 8.096, 22.843], [8.115, 9.216, 23.139], [2.866, 6.626, 24.233], [4.574, 4.056, 20.994], [1.113, 5.333, 24.602], [1.116, 3.962, 23.134], [10.047, 5.581, 20.597], [8.111, 5.336, 24.609], [3.017, -0.019, 20.401], [1.11, 9.735, 20.997], [8.117, 2.528, 24.663], [8.146, 1.546, 20.915], [6.366, 2.848, 22.848], [1.042, 4.175, 21.012], [8.117, 7.777, 24.664], [4.615, 7.774, 24.662], [8.114, 3.966, 23.137], [9.764, 7.459, 20.07], [4.911, 8.161, 19.006], [6.172, 5.526, 20.434], [6.345, 4.109, 19.076], [2.866, 2.846, 22.842], [4.614, 2.525, 24.662], [6.428, 0.201, 20.531], [8.111, 0.086, 24.612], [9.854, 0.127, 22.652], [6.583, 7.18, 19.502], [4.277, 6.424, 20.026], [1.118, 2.524, 24.661], [2.861, 0.122, 22.651], [4.685, 2.679, 19.276], [8.08, 9.496, 20.97], [0.762, 6.94, 17.781], [2.822, 5.087, 20.452], [8.038, 10.262, 17.692], [0.597, 3.747, 17.234], [2.913, 2.963, 15.829], [1.116, 9.212, 23.135], [9.865, 8.1, 22.848], [6.361, 0.125, 22.652], [1.113, 0.083, 24.604], [4.616, 3.963, 23.134], [2.862, 5.372, 22.65], [5.723, 9.97, 18.738], [2.763, 1.452, 19.033], [6.366, 6.626, 24.236], [6.36, 5.375, 22.65], [9.909, 0.759, 17.493], [4.66, 1.322, 20.746], [10.049, 1.715, 19.312], [4.616, 0.083, 24.607], [1.209, 1.049, 16.682], [6.367, 8.099, 22.848], [8.709, 7.214, 17.027], [9.854, 5.376, 22.651], [8.26, 2.989, 19.452], [9.693, 0.13, 20.591], [9.866, 2.85, 22.848], [2.866, 1.377, 24.234], [9.703, 5.474, 17.015], [4.616, 5.332, 24.606], [1.51, 6.606, 20.396], [8.141, 4.467, 21.01], [9.4, 4.72, 18.9], [4.923, 8.062, 16.899], [6.242, 10.293, 15.815], [2.788, 8.849, 19.126], [4.988, 5.092, 12.41], [9.81, 9.81, 15.807], [9.954, 5.886, 12.755], [8.436, 5.025, 12.076], [7.143, 8.23, 14.616], [4.734, 7.083, 14.256], [6.76, 2.466, 15.564], [8.085, 4.697, 16.127], [4.617, 1.797, 14.767], [5.082, 8.708, 15.19], [3.011, 5.135, 14.099], [5.479, 4.601, 14.98], [0.705, 5.066, 10.567], [3.688, 9.94, 14.897], [6.688, 1.198, 17.166], [0.88, 8.047, 19.19], [1.129, 5.539, 13.822], [3.095, 3.96, 18.724], [8.812, 8.735, 12.568], [10.393, 9.722, 18.746], [6.611, 1.72, 19.098], [2.072, 2.709, 17.392], [1.153, 10.194, 14.5]]}, "notes_on_the_results": {"known_limit": "Where our DFT code holds a lanthanide's 4f shell in the core, it uses pslibrary's PAW files with an added f projector. That projector was set by agreement with VASP, so a repeat in VASP isn't wholly independent. "}, "run_times": ["melt and quench of 2 cells with the learned potential PET-MAD, 64 runs (170 atoms): 3,091 to 5,997 s each on 4 vCPUs (AMD EPYC, Intel Xeon).", "r²SCAN relaxation in our DFT code, 128 runs (170 atoms): 136 to 836 s each on 16 vCPUs (AMD EPYC, Intel Xeon).", "HSE06 single point in our DFT code, 4 runs (170 atoms): 491 to 578 s each on 16 vCPUs (AMD EPYC)."]}